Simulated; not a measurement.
{"formula": "LaH3", "space_group": "Fm-3m", "property": "phonon spectrum", "method": {"name": "harmonic phonons by finite displacements in r²SCAN", "program": "Our DFT code for the forces and phonopy 4.13 for the interpolation, with our own scripts for the force constants and sums", "known_error": "In our tests of r²SCAN, 11 of 136 crystals with a measured structure had an imaginary mode, and in 7 crystals whose lowest mode was at 20i to 73i cm⁻¹, VASP's lay within 9 cm⁻¹ of it."}, "notes": ["The force constants are from frozen waves at 8 distinct wavevectors, on a superlattice that is at least 15 Å across. The softest waves were calculated again with more k-points.", "The zone's boundary is listed only where a wave doubles the cell.", "The dispersion's lines are in the reciprocal axes of the conventional cell, and run from Γ up to the wave that doubles the primitive cell. A point with * is interpolated, which is least sure for the lowest branches, and can make a real mode imaginary. Without the LO–TO splitting, its longitudinal modes may be too low at ζ = 0, and any interpolated point is less sure.", "A negative frequency is an imaginary one."], "caution": "Some of these results are doubtful; see the notes after them.", "values": {"has_imaginary_modes": true, "most_imaginary_frequency_cm-1": -185, "most_imaginary_at": "L", "highest_frequency_cm-1": 1157, "optical_frequencies_at_gamma_cm-1": [272, 272, 272, 922, 922, 922, 964, 964, 964], "frequencies_at_zone_boundary_cm-1": {"L": [-185, -185, 80, 80, 189, 723, 885, 885, 934, 1034, 1034, 1124], "X": [-59, -59, 126, 400, 400, 736, 903, 966, 966, 999, 999, 1137]}, "dispersion_cm-1": {"(ζ, 0, 0)": {"ζ = 0": [0, 0, 0, 272, 272, 272, 922, 922, 922, 964, 964, 964], "ζ = 1/4*": [49, 49, 58, 327, 327, 575, 898, 898, 930, 998, 998, 1014], "ζ = 1/2": [50, 50, 99, 384, 384, 754, 890, 890, 934, 1029, 1029, 1129], "ζ = 3/4*": [-44, -44, 120, 406, 406, 759, 917, 924, 924, 1024, 1024, 1154], "ζ = 1": [-59, -59, 126, 400, 400, 736, 903, 966, 966, 999, 999, 1137]}, "(ζ, ζ, 0)": {"ζ = 0": [0, 0, 0, 272, 272, 272, 922, 922, 922, 964, 964, 964], "ζ = 1/4*": [-29, 64, 108, 231, 367, 649, 902, 936, 966, 971, 1006, 1067], "ζ = 1/2": [-114, 72, 153, 205, 490, 621, 937, 969, 972, 983, 1006, 1122], "ζ = 3/4*": [-72, 106, 108, 326, 522, 667, 912, 967, 968, 985, 999, 1131], "ζ = 1": [-59, -59, 126, 400, 400, 736, 903, 966, 966, 999, 999, 1137]}, "(ζ, ζ, ζ)": {"ζ = 0": [0, 0, 0, 272, 272, 272, 922, 922, 922, 964, 964, 964], "ζ = 1/8*": [30, 30, 75, 275, 275, 550, 915, 915, 926, 980, 980, 1014], "ζ = 1/4": [56, 56, 137, 230, 230, 688, 901, 901, 982, 1008, 1008, 1118], "ζ = 3/8*": [-56, -56, 75, 75, 176, 716, 889, 889, 957, 1028, 1028, 1152], "ζ = 1/2": [-185, -185, 80, 80, 189, 723, 885, 885, 934, 1034, 1034, 1124]}}, "density_of_states": {"bin_width_cm-1": 100, "percent_of_modes": [12, 9, 4, 6, 4, 2, 6, 2, 2, 28, 12, 8], "percent_imaginary": 5.6}, "mean_frequency_cm-1": null, "zero_point_energy_meV_per_atom": null, "vibrational_entropy_J_per_K_mol_atoms": null, "isochoric_heat_capacity_J_per_K_mol_atoms": null}, "structure": {"cell": {"a": 5.572}, "sites": [["La", "4a", 0, 0, 0], ["H", "4b", 0.5, 0.5, 0.5], ["H", "8c", 0.25, 0.25, 0.25]], "relaxed_in": "r²SCAN", "starting_structure": "a calculated one from the Materials Project"}, "ground_state": {"method": "r²SCAN", "program": "our DFT code", "energy_above_hull_meV_per_atom": 0, "magnetic_order": "none"}, "notes_on_the_results": {"notes": ["With so small a gap the electrons are smeared by 0.15 eV, as a metal's are, which can put some of them across it.", "The band gap in r²SCAN is too small for Born charges, so the LO–TO splitting is left out near Γ, and the top of each band of modes may be too low. So may the highest frequency, and any gap between the bands may be too wide or not be real.", "There are imaginary modes at 4 of the 8 wavevectors that were calculated. The lowest calculated mode is 185i cm⁻¹ at L. It has 100% of its kinetic energy on H, and moves the atoms mostly across the wavevector. H moves furthest. So the crystal would distort at 0 K, unless zero-point motion prevents it. Heat can make such a structure stable, which harmonic phonons can't show.", "The sums over the modes don't count as values, since they need every mode to be real. With every imaginary mode, which is 5.6% of all, taken as a real one of the same size, the sums over the zone give a mean frequency of 631 cm⁻¹, a zero-point energy of 117.3 meV per atom, and at 298 K an entropy of 16.6 and a heat capacity of 12.8 J/(K·mol of atoms). The lowest gap in the spectrum runs from 767 to 884 cm⁻¹.", "The remaining notes are on the crystal's structure and ground state.", "In r²SCAN, a gap as narrow as this crystal's is often half the real one, or less."]}, "run_times": {"this_property": ["Our DFT code, r²SCAN single point, 2 runs (4 atoms): 7 s (16×16×16 k-mesh) and 11 s (24×24×24 k-mesh) on 4 vCPUs (AMD EPYC).", "Our DFT code, r²SCAN single point, 27 runs: from 13 s (4 atoms, 16×16×16 k-mesh) to 2.0 min (16 atoms, 3,456 k-points) on 16 vCPUs (AMD EPYC), summing to 25 min.", "phonopy, phonon spectrum and thermal properties from given force constants (4 atoms): 2 s on 4 vCPUs (AMD EPYC).", "phonopy, phonon density of states from given force constants (4 atoms): 2 s on 4 vCPUs (AMD EPYC).", "phonopy, phonon dispersion from given force constants (4 atoms): 1 s on 4 vCPUs (AMD EPYC).", "Together these used 6.7 vCPU-hours."]}}